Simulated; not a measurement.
{"formula": "RaHBr", "space_group": "P4/nmm", "property": "refractive index and optical absorption", "method": {"name": "r²SCAN+rVV10 by independent particles, moved to HSE06's gap, without excitons, local fields, phonons or spin–orbit coupling", "program": "dft", "known_error": "In our tests on 54 crystals with direct gaps over 1.2 eV, it missed the refractive index measured below the gap by 3% on average, while Abbe numbers were about a quarter too high, and absorption near the edge was often only half the measured."}, "notes": ["The onsets rest on HSE06's gap, which is too narrow in such halides, and leave out excitons, which lower a real edge and so take back part of that error. In our tests on five, that gap lay from 1.5 eV under the measured edge of absorption to 0.3 above it.", "The remaining notes are on the crystal's structure and ground state.", "Nearly all the compounds of Ra from which the hull is built are copies of like elements' compounds, so a missing competing phase is likelier than usual.", "The gap in r²SCAN+rVV10 is typically 20 to 30% too narrow, by our tests."], "structure": {"origin_choice": 2, "cell": {"a": 4.673, "c": 7.461}, "sites": [["Ra", "2c", 0.25, 0.25, 0.196], ["H", "2a", 0.75, 0.25, 0], ["Br", "2c", 0.25, 0.25, 0.6585]], "relaxed_in": "r²SCAN+rVV10", "starting_structure": "a guess, made by putting other elements into another crystal's structure, with its cell estimated from like compounds, by learned potentials and a fit to DFT's volumes"}, "values": {"refractive_index_at_long_wavelengths": 1.9, "electronic_permittivity": 3.62, "refractive_index_at_589_nm": 1.94, "refractive_index_at_589_nm_by_polarisation": {"across c": 1.95, "along c": 1.94}, "birefringence_at_long_wavelengths": 0.009, "birefringence_at_589_nm": 0.008, "abbe_number": 30, "onset_of_direct_absorption_at_1_per_μm_eV": 4.95, "onset_above_band_gap_eV": 0.6, "onset_of_direct_absorption_at_10_per_μm_eV": 5.74, "direct_absorption_at_589_nm_per_μm": 0, "efficiency_of_an_ideal_solar_cell_0.5_μm_thick_by_direct_absorption_percent": 0.0}, "ground_state": {"method": "r²SCAN+rVV10", "program": "dft", "energy_above_hull_meV_per_atom": 0, "magnetic_order": "none"}, "notes_on_the_results": {"notes": ["Every transition is moved up by 0.65 eV, which makes the least direct gap 4.35 eV, as in HSE06. That is also its band gap.", "The transition across r²SCAN+rVV10's least direct gap, at Z, is forbidden or nearly so: its Kane energy 2|p|²/m is under 0.01 eV. The first transition at that point whose mean Kane energy is 1 eV or more lies 0.55 eV higher.", "Direct absorption that is under 1 per μm, but can still matter in a thick piece, begins at the least direct gap of 4.35 eV.", "Some polarisation reaches 1 per μm at 4.91 eV, and at 5.41 eV all of them do, a spread of 0.50 eV. By axis, it is first reached at 5.41 eV across c and 4.91 eV along c.", "Up to 11 eV, the mean ε₂, smoothed by 0.1 eV, has peaks of 4.6 at 6.7 eV, 6.0 at 8.2 eV and 4.9 at 9.9 eV."]}, "run_times": {"this_property": ["HSE06 single point with band energies (6 atoms, 32 k-points, bands at 1 k-point): 8 s on 16 vCPUs (AMD EPYC).", "r²SCAN+rVV10 single point with independent-particle optics, 2 runs (6 atoms, 100 k-points): 12 s (1 k-point for the optics, 25 empty bands) and 90 s (40 empty bands, k·p interpolation between the k-points) on 4 vCPUs.", "Together these used 8.9 vCPU-minutes."]}}